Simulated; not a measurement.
{"formula": "CaNi4Cu8", "space_group": "I4/mmm", "property": "electric field gradients and quadrupole couplings", "method": {"name": "r²SCAN", "program": "our DFT code", "known_error": "In our tests on 74 crystals, 83 quadrupole couplings of various elements lay typically 10% from the measured ones, and within 25% four times in five, though small ones can be far off."}, "notes": ["The gradients are for atoms at rest. Vzz is the tensor's principal value of largest size. A coupling is the size of eQVzz/h, for the isotope's tabulated quadrupole moment Q (Stone, IAEA, INDC(NDS)-0833, 2021). A site's number counts its element's sites in the structure's order.", "The gradient at Ni is less sure than the known error says. In our repeats of gradients over 0.3 × 10²¹ V/m² that passed our other checks, our DFT code's and VASP's sizes differed by over a quarter at 17 of 48 sites of Ni and 12 of 44 of Ir, against 4% of all others."], "caution": "Some of these results are doubtful; see the notes after them.", "values": {"sites": {"Ca": {"Vzz_1e21_V_per_m2": 0.83, "asymmetry": 0.0, "isotope": "43Ca", "quadrupole_coupling_size_MHz": 0.816, "highest_NQR_line_MHz": 0.175}, "Ni": {"Vzz_1e21_V_per_m2": 1.54, "asymmetry": 0.57, "isotope": "61Ni", "quadrupole_coupling_size_MHz": 6.04, "highest_NQR_line_MHz": 3.18}, "Cu1": {"Vzz_1e21_V_per_m2": -2.4, "asymmetry": 0.94, "Vzz_axis": "at right angles to c", "isotope": "63Cu", "quadrupole_coupling_size_MHz": 12.8, "highest_NQR_line_MHz": 7.26}, "Cu2": {"Vzz_1e21_V_per_m2": -3.8, "asymmetry": 0.09, "Vzz_axis": "at right angles to c", "isotope": "63Cu", "quadrupole_coupling_size_MHz": 20.2, "highest_NQR_line_MHz": 10.1}}}, "structure": {"cell": {"a": 8.296, "c": 4.722}, "sites": [["Ca", "2a", 0, 0, 0], ["Ni", "8f", 0.25, 0.25, 0.25], ["Cu", "8i", 0.3522, 0, 0], ["Cu", "8j", 0.2722, 0.5, 0]], "relaxed_in": "r²SCAN", "starting_structure": "a calculated one from the Alexandria database"}, "ground_state": {"method": "r²SCAN", "program": "our DFT code", "energy_above_hull_meV_per_atom": 29, "magnetic_order": "none"}, "notes_on_the_results": {"notes": ["By Löwdin's projections, Cu1's d orbitals hold 9.78 electrons, and dxy + dx²−y² − (dxz + dyz)/2 − dz² is +0.03, with z along the axis of Vzz; Cu2's d orbitals hold 9.76 electrons, and dxy + dx²−y² − (dxz + dyz)/2 − dz² is +0.04, with z along the axis of Vzz. These counts move charge from anions to cations, so they compare only between sites with like neighbours, and to about 0.03 electron. A positive imbalance makes Vzz more positive, but uneven p orbitals, which aren't counted, often outweigh it.", "At Ca and Ni, a coarser mesh of k-points may change the gradient by up to a quarter, or by 0.04 × 10²¹ V/m² where it is small.", "Where the asymmetry is near 1, Vzz's sign and axis say little."]}, "run_times": {"this_property": ["Our DFT code, r²SCAN single point with electric field gradients (13 atoms, 1,215 k-points): 21 s on 16 vCPUs (AMD EPYC).", "Our DFT code, r²SCAN single point with electric field gradients (13 atoms, 648 k-points): 1.7 min on 4 vCPUs (Intel Xeon).", "Our DFT code, r²SCAN single point (13 atoms, 648 k-points): 2.3 min on 4 vCPUs (Intel Xeon).", "Together these used 22 vCPU-minutes."]}}